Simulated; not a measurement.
{"formula": "LaY4", "space_group": "Cmmm", "property": "a calculation that gave no result", "of": {"calculation": "magnetocrystalline anisotropy", "settings": {"functional": "r2SCAN", "self-consistent": false}}, "method": {"name": "magnetocrystalline anisotropy, for the crystal as relaxed in r²SCAN", "program": "dft"}, "caution": "The crystal's structure or ground state is in some doubt; see the notes after the results.", "structure": {"cell": {"a": 5.568, "b": 17.131, "c": 3.6}, "sites": [["La", "2a", 0, 0, 0], ["Y", "4i", 0, 0.2007, 0], ["Y", "4j", 0, 0.3875, 0.5]], "relaxed_in": "r²SCAN", "starting_structure": "a calculated one from the Alexandria database"}, "ground_state": {"method": "r²SCAN", "program": "dft", "energy_above_hull_meV_per_atom": 53, "magnetic_order": "antiferromagnetic"}, "notes_on_the_results": {"notes": ["The anisotropy is not settled, since the spins' response to spin–orbit coupling could not be solved.", "The remaining notes are on the crystal's structure and ground state.", "Another structure of this formula, one from Alexandria in space group R-3m, lies 7 meV per atom below the crystal.", "DFT often gives a metal weak moments that the real one lacks, so this one's may not be real."]}, "run_times": {"this_calculation": ["r²SCAN single point with force-theorem magnetic anisotropy, stopped by an error, 2 runs (5 atoms, 256 k-points, spin-polarised): 33 to 68 s each on 16 vCPUs (AMD EPYC)."]}}